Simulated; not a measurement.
{"formula": "Mg2Co2Sn", "space_group": "P4/mbm", "property": "magnetocrystalline anisotropy and orbital moments", "method": {"name": "r²SCAN with spin–orbit coupling, in the projected form, by second variation, summed by tetrahedra, without the spins' canting", "program": "dft", "known_error": "On 20 ferromagnetic metals in our tests, given their measured structures and orders, it had the measured easy direction for 16 and the anisotropy constant within a factor of two for 10, but another order can reverse its sign. r²SCAN has no unique form for spins that can tilt. On 60 random magnets with small cells, in the DFT code but with smearing, older PAW data and coarser k-meshes, the spin–orbit part in its multicollinear form, which we trust less, differed from the projected form's by a median of 21%, and had the other sign for 6."}, "notes": ["The anisotropy is for 0 K, and includes the dipolar energy. We haven't tested the orbital moments against measurements.", "The remaining notes are on the crystal's structure and ground state.", "r²SCAN puts the magnetic metals Cr, Fe and Co too low in energy beside many of their compounds, so one that has been made can seem unstable, most of all where that element is among its competing phases.", "r²SCAN can give a metal moments that are too large, or that the real one lacks, and can choose the wrong order."], "caution": "Some of these results are doubtful; see the notes after them.", "values": {"anisotropy_constant_MJ_per_m3": 0.062, "anisotropy_energy_meV_per_magnetic_atom": 0.017, "easy_axis": "c", "direction_is_clear_of_the_k_point_error": false, "orbital_moments_μB": {"spins along c": {"Co": 0.087}, "spins along [110]": {"Co": 0.081}}}, "structure": {"cell": {"a": 6.354, "c": 4.215}, "sites": [["Mg", "4g", 0.1657, 0.6657, 0], ["Co", "4h", 0.3776, 0.8776, 0.5], ["Sn", "2b", 0, 0, 0.5]], "relaxed_in": "r²SCAN", "starting_structure": "a calculated one from the Alexandria database"}, "ground_state": {"method": "r²SCAN", "program": "dft", "energy_above_hull_meV_per_atom": 228, "magnetic_order": "antiferromagnetic"}, "notes_on_the_results": {"notes": ["In the calculated order, spins are parallel out to 2.20 Å, and opposed in all of the Co–Co pairs at 3.57 Å and in all at 4.21 Å. The real crystal's pattern can be another.", "Spin–orbit coupling is added to the collinear state by second variation. In r²SCAN the spin moments within atomic spheres are Co ±1.51 μB.", "The easy axis comes out as c. Spins at right angles to it, along [110], cost 0.0165 meV per magnetic atom more, so K = 0.062 MJ/m³, to within about 0.048 from the k-points and how they are summed. K is too near its error, so which direction is easier isn't settled.", "In meV per magnetic atom, the energy along [110] less that along c is made of +0.0208 from spin–orbit coupling in second variation with smearing, +0.0016 from removing the smearing and −0.0059 from the dipolar fields between the atoms (without a sample's shape). Half the change in each element's spin–orbit energy is Mg −0.0010, Co +0.1631, Sn −0.1354. That splits what two elements cause together equally between them, and would add up to the first part if second order were exact.", "Orbital moments are means over a site's atoms, projected on orthogonalised (Löwdin) atomic orbitals, in second variation, and positive where parallel to the atom's spin.", "The elements' parts nearly cancel, so second variation may be far off a self-consistent result.", "The dipolar part is summed over the spin density of the run without spin–orbit coupling. It leaves out each atom's field on itself, taking an atom to be all the points that lie nearest to it. With touching spheres as the atoms, it would be −0.0085 meV per magnetic atom, in place of −0.0059.", "In its projected form, r²SCAN sees the spin density only along the direction that is being tested, so a tilt of the spins away from that direction has no exchange field. Symmetry lets the spins cant when they lie along some of these directions. The projected form leaves out the energy of that canting, which can exceed the whole anisotropy, and reverse its sign.", "The finest k-mesh has 864 points. The directions' energies are summed on it by tetrahedra, which have no smearing but converge more slowly with the k-mesh. The density, the spin and orbital moments and the elements' shares have a Gaussian smearing of 0.1 eV. The PAW data and the cutoff, of 561 eV, are the defaults of the DFT code."]}, "run_times": {"this_property": ["r²SCAN single point (20 atoms, 108 k-points, spin-polarised): 44 s on 8 vCPUs (Intel Xeon).", "NumPy and SciPy, dipolar sum over the spin density: 16 s on 8 vCPUs (Intel Xeon).", "r²SCAN single point with force-theorem magnetic anisotropy, continued from the converged state (20 atoms, 108 k-points, 864-point k-mesh for the non-self-consistent bands, spin-polarised): 8.4 min on 8 vCPUs (Intel Xeon).", "Together these used 75 vCPU-minutes."]}}